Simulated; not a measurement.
{"formula": "ZnGeAs2", "space_group": "I-42d", "property": "an insulator's gap by self-consistent GW, with excitons in the screening", "method": {"name": "QSGW with the vertex, starting from the crystal as relaxed in r²SCAN", "program": "VASP 6.6.1; our DFT code", "as_run": ["QSGW with the vertex, by VASP on top of our DFT code's G₀W₀, on the structure that r²SCAN relaxed in our DFT code, without spin–orbit coupling or phonons. Starting from HSE06, the levels and orbitals are iterated in both G and the screening, first plainly and then with the attraction between electrons and holes in the screening."], "by_quantity": ["band gap, least direct gap: QSGW with the vertex"], "in_general": "Quasiparticle self-consistent GW, with a vertex that adds the attraction between electrons and holes to its screening, and so removes most of plain QSGW's excess. A like method missed measured gaps by 0.3 eV on average over 101 crystals (Großmann and colleagues, 2025). Spin–orbit coupling and phonons, which both narrow gaps, are left out. Our DFT code calculates the first step and VASP the further cycles. Our own scripts extrapolate the first step in plane waves and k-points, add the cycles' change, corrected for their coarse mesh, and interpolate onto denser bands."}, "notes": ["QSGW with the vertex, by VASP on top of our DFT code's G₀W₀, on the structure that r²SCAN relaxed in our DFT code, without spin–orbit coupling or phonons. Starting from HSE06, the levels and orbitals are iterated in both G and the screening, first plainly and then with the attraction between electrons and holes in the screening.", "The attraction between electrons and holes makes the electrons screen more strongly, and that is what narrows the gap."], "structure": {"cell": {"a": 5.672, "c": 11.203}, "sites": [["Zn", "4a", 0, 0, 0], ["Ge", "4b", 0, 0, 0.5], ["As", "8d", 0.2509, 0.25, 0.125]], "relaxed_in": "r²SCAN", "starting_structure": "a measured one from the Crystallography Open Database"}, "values": {"band_gap_by_QSGW_with_the_vertex_in_eV": 1.17, "least_direct_gap_by_QSGW_with_the_vertex_in_eV": 1.17}, "notes_on_the_results": {"notes": ["Band gap by QSGW with the vertex: 1.17 eV, direct, at Γ.", "Between the two edge states HSE06 gives a gap of 1.04 eV, one step of GW from it gives 1.23, QSGW gives 1.29 and QSGW with the vertex gives 1.17."], "on_the_method": {"caveats": ["The vertex's step is from 8 k-points, with 26 filled bands and 48 empty ones. The numerical error is about ±0.11 eV, its largest part from the first step's extrapolations."], "uncertainty_of_the_calculation": {"band gap": "0.11 eV"}}}, "run_times": {"this_calculation": ["Our DFT code, G₀W₀@HSE06 quasiparticle energies with their ground state (8 atoms, 32 k-points, 465 bands, 100 eV screening cutoff): 29 min on 4 vCPUs (Intel Xeon).", "Our DFT code, G₀W₀@HSE06 quasiparticle energies with their ground state (8 atoms, 75 k-points, 465 bands, 100 eV screening cutoff): 8.0 min on 16 vCPUs (Intel Xeon).", "Our DFT code, G₀W₀@r²SCAN quasiparticle energies with their ground state, 4 runs (8 atoms, 4 k-points): from 27 s (465 bands, 100 eV screening cutoff) to 19 min (1,780 bands, 260 eV screening cutoff) on 4 vCPUs (Intel Xeon), summing to 25 min.", "Our DFT code, r²SCAN single point with band energies (8 atoms, 147 k-points, bands at 11 k-points): 25 s on 4 vCPUs (Intel Xeon)."]}}